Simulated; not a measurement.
{"formula": "Pu2H2TeSe", "space_group": "P-3m1", "property": "plasma frequency and Fermi velocity", "method": {"name": "r²SCAN", "program": "The DFT code and BoltzTraP2 26.3.1", "known_error": "In our tests on 28 metals, its plasma frequencies missed the measured ones by 13% in the median and were mostly too high, most of all in the magnets Fe and FeSn, at 1.7 and 2.6 times the measured."}, "notes": ["BoltzTraP2 interpolated the bands from 11002 irreducible k-points. The sums over the Fermi surface are at 300 K, without spin–orbit coupling, averaged over magnetic domains. The plasma frequency is Drude's, unscreened. All electrons are taken to have one mean free path λ, which isn't calculated. Correlations that make electrons heavier are left out.", "In reality an actinide's 5f bands are much changed by spin–orbit coupling and by correlation, which are left out, so these figures are only a rough guide wherever those bands reach the Fermi level.", "These are the figures of the magnetic order that is given, and can change much with that order.", "The remaining notes are on the crystal's structure and ground state.", "A partly filled 5f shell has several states in r²SCAN, and a calculation can end in one that is up to 0.1 eV per atom above the lowest, with another gap and another ranking of the magnetic orders. In our tests, r²SCAN's volumes for metals with moments on plutonium ran from 6% too small to 10% too large.", "The ground state's moments on plutonium are the spins alone, without the orbital moments that spin–orbit coupling brings. The real moments on plutonium, and their order, may be quite different, and in many such metals they vanish.", "DFT can miss strong correlation in the 5f bands of plutonium, so the real states at the Fermi level may be quite different.", "r²SCAN can give a metal moments that are too large, or that the real one lacks, and can choose the wrong order."], "caution": "The crystal's structure or ground state is in some doubt; see the notes after the results.", "values": {"plasma_frequency_eV": 0.62, "rms_fermi_velocity_1e5_m_per_s": 1.16, "resistivity_times_mean_free_path_1e-16_ohm_m2": 159, "lowest_plasma_frequency_eV": 0.5, "highest_plasma_frequency_eV": 0.81, "resistivity_times_mean_free_path_along_best_axis_1e-16_ohm_m2": 98.1, "resistivity_times_mean_free_path_along_worst_axis_1e-16_ohm_m2": 231, "spin_polarisation_of_current_percent": 100}, "structure": {"cell": {"a": 4.006, "c": 8.281}, "sites": [["Pu", "2d", "1/3", "2/3", 0.2667], ["H", "2d", "1/3", "2/3", 0.7422], ["Te", "1a", 0, 0, 0], ["Se", "1b", 0, 0, 0.5]], "relaxed_in": "r²SCAN", "starting_structure": "a calculated one from the Alexandria database"}, "ground_state": {"method": "r²SCAN", "program": "dft", "energy_above_hull_meV_per_atom": 12, "magnetic_order": "ferromagnetic", "kind_of_order_is_decided_in_this_method": false}, "notes_on_the_results": {"notes": ["The plasma frequency is 0.50 eV in the ab plane and 0.81 along c, with a root mean square of 0.62.", "The resistivity times λ is 231 × 10⁻¹⁶ Ω m² in the ab plane and 98.1 along c, with a harmonic mean of 159.", "The mean plasma frequency is 0.62 eV for the majority spin and 0.00 eV for the minority spin, which add in squares. In these sums the two spins have 0.21 and 0.00 states per eV and atom. With one relaxation time, the current's spin polarisation is 100%, in favour of the majority spin.", "The remaining notes are on the crystal's structure and ground state.", "The magnetic order is undecided, since an order that lay near or below parallel spins in rougher runs has no final run on this structure.", "A distortion to a lower symmetry strains the crystal by up to 0.3% and shifts atoms by up to 0.02 Å, which is averaged out in the structure that is given.", "Spin–orbit coupling takes the ground state's density of states at the Fermi level from 0.35 to 0.44 per eV per atom."]}, "run_times": {"this_property": ["r²SCAN single point with band energies, 25 runs (6 atoms, 784 k-points, spin-polarised): from 50 s (bands at 760 k-points) to 4.4 min (bands at 916 k-points) on 16 vCPUs, summing to 47 min.", "BoltzTraP2, band interpolation and Boltzmann transport, 3 runs (6 atoms, 7 bands): from 4 s (199 irreducible k-points) to 9 s (1,392 irreducible k-points) on 4 vCPUs (Intel Xeon), summing to 18 s.", "BoltzTraP2, band interpolation and Boltzmann transport, 2 runs (6 atoms, 7 bands): 32 s (3,798 irreducible k-points) and 6.1 min (11,002 irreducible k-points) on 32 vCPUs (AMD EPYC).", "Together these used 16 vCPU-hours."]}}